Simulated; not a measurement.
{"formula": "Ir2NbSi", "space_group": "Cmcm", "property": "plasma frequency and Fermi velocity", "method": {"name": "r²SCAN", "program": "The DFT code and BoltzTraP2 26.3.1", "known_error": "In our tests on 28 metals, its plasma frequencies missed the measured ones by 13% in the median and were mostly too high, most of all in the magnets Fe and FeSn, at 1.7 and 2.6 times the measured."}, "notes": ["BoltzTraP2 interpolated the bands from 303 irreducible k-points. The sums over the Fermi surface are at 300 K, without spin–orbit coupling. The plasma frequency is Drude's, unscreened. All electrons are taken to have one mean free path λ, which isn't calculated. Correlations that make electrons heavier are left out."], "values": {"plasma_frequency_eV": 3.78, "rms_fermi_velocity_1e5_m_per_s": 4.46, "resistivity_times_mean_free_path_1e-16_ohm_m2": 16.8, "lowest_plasma_frequency_eV": 2.95, "highest_plasma_frequency_eV": 4.76, "resistivity_times_mean_free_path_along_best_axis_1e-16_ohm_m2": 12.1, "resistivity_times_mean_free_path_along_worst_axis_1e-16_ohm_m2": 22.0}, "structure": {"cell": {"a": 3.72, "b": 9.355, "c": 6.788}, "sites": [["Ir", "8f", 0, 0.1378, 0.0438], ["Nb", "4c", 0, 0.4418, 0.25], ["Si", "4c", 0, 0.7232, 0.25]], "relaxed_in": "r²SCAN", "starting_structure": "a calculated one from the Alexandria database"}, "ground_state": {"method": "r²SCAN", "program": "dft", "energy_above_hull_meV_per_atom": 67, "magnetic_order": "none"}, "notes_on_the_results": {"notes": ["The plasma frequency is 4.76 eV along a, 3.38 along c and 2.95 along b, with a root mean square of 3.78. On their own k-mesh, these sums have 0.40 states per eV and atom at the Fermi level.", "The resistivity times λ is 12.1 × 10⁻¹⁶ Ω m² along a, 19.9 along c and 22.0 along b, with a harmonic mean of 16.8."]}, "run_times": {"this_property": ["r²SCAN single point with band energies (8 atoms, 432 k-points, bands at 120 k-points): 21 s on 4 vCPUs (AMD EPYC).", "r²SCAN single point with band energies, 2 runs (8 atoms, 432 k-points): 13 s (bands at 303 k-points) and 13 s (bands at 320 k-points) on 16 vCPUs (Intel Xeon).", "BoltzTraP2, band interpolation and Boltzmann transport, 2 runs (8 atoms, 6 bands): 6 s (120 irreducible k-points) and 7 s (303 irreducible k-points) on 4 vCPUs (Intel Xeon).", "Together these used 9.2 vCPU-minutes."]}}